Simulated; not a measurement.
{"formula": "ScIrAs", "space_group": "P-62m", "property": "orbital make-up of the electronic states", "method": {"name": "r²SCAN, with Löwdin's projections of the states", "program": "our DFT code", "known_error": "In our tests on 61 crystals, our DFT code and VASP agreed within 0.05 eV on a centre and 1 point on a share nine times in ten, but another choice of orbitals often changes a share by 10 to 60% of itself, and typically moves a centre by 0.1 eV, or by 0.3 for an early metal's d and 0.7 for a metal's p."}, "notes": ["Our DFT code projects the states on free atoms' orbitals, made orthogonal by Löwdin's method, and our own script averages over energy, so counts and shares are approximate.", "A shell's centre is the mean energy of the middle 80% of its filled states, over all its element's atoms, and its marks are the means around their 10% and 90% points. Its count includes its share of the bonds, so a formally empty shell has one too.", "Energies are from the Fermi level, and states are counted down to −12 eV, or −17 for Sc 3d, As 4s and As 4p. A shell may have gaps between its marks, so its centre is a mean and needn't be a level. Weight in a distant band can pull a mark far out, and the centre too.", "Densities of states are of both spins, and are converged to about 5%, except beside narrow peaks and in dips. Those at the Fermi level are averaged over about 0.1 eV, so beside a steep edge they take in its tail.", "The rest of the states lies in shells that aren't named, such as most elements' outer s, or in no orbital, as between the atoms. Most metals' empty p shells aren't projected on, so their neighbours' counts and shares take in part of that weight.", "The d shell of Sc is wide enough to take in part of the neighbours' states, so its weight in the filled states and at the Fermi level can be too high.", "These states are calculated without spin–orbit coupling, which would split Ir 5d."], "structure": {"cell": {"a": 6.51, "c": 4.023}, "sites": [["Sc", "3f", 0.4224, 0, 0], ["Ir", "3g", 0.7534, 0, 0.5], ["As", "1a", 0, 0, 0], ["As", "2d", "1/3", "2/3", 0.5]], "relaxed_in": "r²SCAN", "starting_structure": "a calculated one, made by putting other elements into a structure from the Materials Project or the Crystallography Open Database and relaxing it with the learned potential PET-OMat"}, "values": {"filled_shells": {"Sc 3d": {"electrons_per_atom": 2.0, "centre_eV": -2.8, "lower_mark_eV": -7.7, "upper_mark_eV": -0.4}, "Ir 5d": {"electrons_per_atom": 8.0, "centre_eV": -3.43, "lower_mark_eV": -6.0, "upper_mark_eV": -1.5}, "As 4s": {"electrons_per_atom": 1.5, "centre_eV": -12.83, "lower_mark_eV": -13.6, "upper_mark_eV": -8.4}, "As 4p": {"electrons_per_atom": 3.7, "centre_eV": -5.05, "lower_mark_eV": -7.2, "upper_mark_eV": -1.8}}, "states_at_the_fermi_level_per_eV_per_atom": 0.53, "mean_states_per_eV_per_atom_in_ranges_from_the_fermi_level": {"−1.5 to 0 eV": 0.38, "−0.3 to 0 eV": 0.48, "0 to 0.3 eV": 0.49, "0 to 1.5 eV": 0.56}, "shares_at_the_fermi_level_percent": {"Sc 3d": 42, "Ir 5d": 34, "As 4p": 11, "As 4s": 4, "the rest": 8}, "states_at_the_fermi_level_per_eV_per_atom_of_its_element": {"Sc 3d": 0.67, "Ir 5d": 0.55, "As 4s": 0.057, "As 4p": 0.18}}, "ground_state": {"method": "r²SCAN", "program": "our DFT code", "energy_above_hull_meV_per_atom": 25, "magnetic_order": "none"}, "notes_on_the_results": {"notes": ["Within 1.5 eV of the Fermi level the density of states, per eV and atom and averaged over about 0.1 eV, is highest (0.83) at the upper end of that range. Within 1.5 eV of the Fermi level it is lowest (0.26) at −0.80 eV."]}, "run_times": {"this_property": ["Our DFT code, r²SCAN single point with density of states (9 atoms, 441 k-points, 2,304-point k-mesh for the density of states): 25 s on 16 vCPUs (AMD EPYC)."]}}